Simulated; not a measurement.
{"formula": "As", "space_group": "Cmce", "property": "optical response and colour of a metal", "method": {"name": "r²SCAN+rVV10", "program": "dft", "known_error": "In our tests on 21 metals, its reflectance near 633 nm missed the measured one by 4 percentage points in the median, but by 19 to 28 in copper, TiN and AuAl₂, and in an earlier test by 38 in VN."}, "notes": ["The spectrum is that of independent particles, without local fields or spin–orbit coupling. The free electrons' damping isn't calculated, but taken as 0.1 eV. The transitions between bands are smeared by 0.1 eV, and their lifetimes, which would smooth peaks and dips, are left out.", "A reflectance is a flat surface's at normal incidence, and the colour is that of its mirror reflection in daylight. They and ε are means over polarisations. The film is free-standing and has that mean ε, and the sunlight is AM1.5G. The sphere is far smaller than the wavelength, and a value for a range is a mean over photon energy.", "Local fields would change ε most for light polarised perpendicular to its layers."], "caution": "Some of these results are doubtful; see the notes after them.", "structure": {"cell": {"a": 3.653, "b": 11.129, "c": 4.632}, "sites": [["As", "8f", 0, 0.1073, 0.0699]], "relaxed_in": "r²SCAN+rVV10", "starting_structure": "a measured one from the Crystallography Open Database"}, "values": {"unscreened_plasma_energy_of_free_electrons_eV": null, "polarisation_of_plasmon_and_onset": "none, as they are those of the mean ε", "lowest_plasmon_eV": null, "interband_onset_eV": null, "reflectance_percent": {"450 nm": 45, "550 nm": 42, "633 nm": 40, "650 nm": 40}, "permittivity_at_633_nm": {"ε1": 18, "ε2": 6.8}, "interband_ε2": {"0.5 eV": 1.4, "0.75 eV": 1.1, "1 eV": 1.2, "1.25 eV": 4.5, "1.5 eV": 4.3, "2 eV": 6.8, "3 eV": 21, "5 eV": 14}, "colour_CIELAB": {"L*": 71, "a*": -1, "b*": -3, "C*": 3}, "sunlight_absorbed_by_an_opaque_piece_percent": 59, "daylight_through_a_10_nm_film_percent": 32, "width_of_hyperbolic_range_eV": 0.0, "absorption_of_a_small_sphere_in_water_um2_per_um3": {"400 to 700 nm": 4.8, "700 to 1350 nm": 1.2}, "mean_interband_ε2_from_800_to_2500_nm": 2.5}, "ground_state": {"method": "r²SCAN+rVV10", "program": "dft", "energy_above_hull_meV_per_atom": 0, "magnetic_order": "none"}, "notes_on_the_results": {"notes": ["In this method it is a semimetal, whose few free carriers depend on how the Fermi level is smeared. Their plasma energy comes out about 0.2 eV (0.1 along a, 0.3 along b and 0.3 along c), which is too rough to count as a value, and the plasmon gets none either.", "Up to 8 eV, the mean ε₂ of the transitions between bands has a local peak of 23 at 4.1 eV. It is already over 1 at 0.3 eV, the lowest energy that is looked at, so no onset is given.", "At 633 nm, depending on the polarisation, it reflects 46% along a, 37% along b and 38% along c, a contrast of 9 points.", "The absorption of a small sphere of it in water has no strong, clear peak between 0.5 and 5 eV, but rises to 38 μm² per μm³ by 5 eV. The sphere's plasmon needs ε₁ near −3.5 and a small ε₂.", "From 4.08 eV to 5.09 eV, ε₁ is negative for one polarisation and positive for another, and that is the widest of several such stretches. But to count as hyperbolic it has to be larger in size than ε₂ in both, and no such range is 0.05 eV wide. Within that stretch it comes nearest at 4.27 eV, where ε is −6.9 + 23i along a, 5.2 + 18i along b and −1.9 + 23i along c.", "The remaining notes are on the crystal's structure and ground state.", "The ground state's bands, in r²SCAN+rVV10, touch or overlap only slightly, and that functional can close a real gap."]}, "run_times": {"this_property": ["r²SCAN+rVV10 single point with independent-particle optics (4 atoms, 648 k-points, 27 empty bands): 12 min on 4 vCPUs (AMD EPYC)."]}}